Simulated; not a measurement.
{"formula": "HoPO4", "space_group": "I4_1/amd", "property": "lattice thermal conductivity", "of": {"temperature_K": 600}, "method": {"name": "the phonons' Boltzmann equation with three-phonon, four-phonon and isotope scattering, and wave-like tunnelling between branches, on forces from r²SCAN", "program": "Our DFT code, phono3py 4.13 and FourPhonon 1.3, with our own scripts for the force constants", "known_error": "In our test of r²SCAN near 300 K on 44 crystals that are bonded in three dimensions, it lay typically 13% above single crystals' measured values and 50% above polycrystals', and one in ten was off by a factor of 2."}, "notes": ["The conductivity is a mean over directions, for the perfect lattice as it is at 0 K, whether or not that survives to this temperature.", "The force constants were fitted to the forces in 76 randomly displaced supercells, with Born charges found by perturbation theory in our DFT code with r²SCAN.", "The strongest bonds set the cubic forces' share, which says little of a loosely held atom.", "The carriers' medians are weighted by the heat that each mode carries, and that of the free path needn't be the product of the other two. These medians follow whichever modes still carry the heat, so more scattering can raise them.", "Branches are counted from the lowest at each wavevector.", "The phonons' mesh has 686 wavevectors, and a listed mode's share of the heat is that of all its equivalent wavevectors together. The modes nearest Γ also stand for the longer waves that the mesh misses, so their shares, and those of the lowest frequencies, depend on the mesh.", "Tunnelling between branches is in the conductivity, and is left out of the shares of the heat and of the medians.", "The 4f levels of Ho, which scatter phonons and hold heat in a real crystal, are left out.", "Wavevectors q are in the reciprocal axes of the conventional cell.", "Our tests of these vibrations against measurement had no crystal with a partly filled 4f shell in the core.", "The remaining notes are on the crystal's structure and ground state.", "Ho is calculated as trivalent, with its 4f electrons held in the core, so their moment and levels are left out. Its PAW file is pslibrary's, regenerated with an added f projector that was set by agreement with VASP.", "The gap in r²SCAN is usually too narrow, but the 4f levels that are left out, above all Pr's and Tb's, can really lie inside a wide gap, and make the real one narrower still."], "caution": "The crystal's structure or ground state is in some doubt; see the notes after the results.", "values": {"conductivity_W_per_m_K": 7.7, "conductivity_by_axis_W_per_m_K": {"a": 6.9, "b": 6.9, "c": 9.3}, "isotopically_pure_conductivity_W_per_m_K": 7.7, "conductivity_in_100_nm_grains_W_per_m_K": 5.3, "conductivity_by_axis_within_one_100_nm_grain_W_per_m_K": {"a": 4.9, "b": 4.9, "c": 6.1}, "frequency_below_which_heat_is_carried_in_100_nm_grains_cm-1": {"50%": 82, "90%": 235}, "percent_of_heat_by_the_lowest_three_branches_in_100_nm_grains": 74, "lattice_thermal_diffusivity_mm2_per_s": 2.5, "isochoric_heat_capacity_MJ_per_m3_K": 3.06, "heat_carriers": {"median_free_path_nm": 34, "median_speed_km_per_s": 3.5, "median_lifetime_ps": 10, "percent_of_heat_capacity_that_carries_half_the_heat": 0.92}, "frequency_below_which_heat_is_carried_cm-1": {"50%": 73, "90%": 174}, "percent_of_heat_by_frequency_cm-1": {"0 to 50": 23, "50 to 100": 51, "100 to 150": 12, "150 to 200": 6, "200 to 250": 1, "250 to 300": 0, "300 to 350": 1, "350 to 400": 1, "over 400": 5}, "percent_of_heat_by_branch": {"1": 37, "2": 23, "3": 22, "4": 2, "5": 2, "6": 2, "7 to 36": 12}, "modes_that_carry_the_most_heat": [{"branch": 3, "at": "q = (1/7, 0, 1/7)", "equivalent_wavevectors": 8, "frequency_cm-1": 74, "speed_km_per_s": 6.9, "lifetime_ps": 15, "percent_of_heat": 5.3}, {"branch": 3, "at": "q = (0, 0, 1/7)", "equivalent_wavevectors": 2, "frequency_cm-1": 63, "speed_km_per_s": 7.7, "lifetime_ps": 24, "percent_of_heat": 3.4}, {"branch": 1, "at": "q = (1/7, 0, 1/7)", "equivalent_wavevectors": 8, "frequency_cm-1": 31, "speed_km_per_s": 3.3, "lifetime_ps": 40, "percent_of_heat": 3.4}, {"branch": 3, "at": "q = (1/7, 1/7, 1/7)", "equivalent_wavevectors": 8, "frequency_cm-1": 81, "speed_km_per_s": 6.5, "lifetime_ps": 12, "percent_of_heat": 3.3}, {"branch": 1, "at": "q = (1/7, 0, 0)", "equivalent_wavevectors": 4, "frequency_cm-1": 13, "speed_km_per_s": 1.8, "lifetime_ps": 240, "percent_of_heat": 3.0}, {"branch": 2, "at": "q = (1/7, 0, 0)", "equivalent_wavevectors": 4, "frequency_cm-1": 25, "speed_km_per_s": 3.6, "lifetime_ps": 57, "percent_of_heat": 2.9}, {"branch": 3, "at": "q = (1/7, 0, 0)", "equivalent_wavevectors": 4, "frequency_cm-1": 48, "speed_km_per_s": 6.6, "lifetime_ps": 14, "percent_of_heat": 2.4}, {"branch": 2, "at": "q = (1/7, 0, 1/7)", "equivalent_wavevectors": 8, "frequency_cm-1": 46, "speed_km_per_s": 4.2, "lifetime_ps": 16, "percent_of_heat": 2.2}], "heat_capacity_weighted_anharmonic_linewidth_percent_of_frequency": 2.2, "cubic_forces_at_classical_thermal_displacements_percent_of_harmonic": 18, "four_phonon_percent_of_heat_carrying_phonons_scattering": 10, "tunnelling_percent_of_conductivity": 5}, "structure": {"origin_choice": 2, "cell": {"a": 6.862, "c": 5.993}, "sites": [["Ho", "4a", 0, 0.75, 0.125], ["P", "4b", 0, 0.25, 0.375], ["O", "16h", 0, 0.0746, 0.2146]], "relaxed_in": "r²SCAN", "starting_structure": "a measured one from the Crystallography Open Database"}, "ground_state": {"method": "r²SCAN", "program": "our DFT code", "energy_above_hull_meV_per_atom": 0, "magnetic_order_without_4f_moments": "none"}, "notes_on_the_results": {"notes": ["The conductivity would be 14% higher without four-phonon scattering, and 1% higher in the relaxation-time approximation.", "Our own correction for the longest sound waves, which phono3py's mesh samples poorly, gives 13% of the conductivity.", "The grains' walls are taken to scatter every phonon. The conductivity in grains includes 0.39 W/(m K) of tunnelling, which was calculated again with the walls' scattering added to the modes' widths. The values by axis within one grain include tunnelling.", "Tunnelling isn't calculated again for the mean values without four-phonon scattering and with one isotope of each element, but is held at 0.39 W/(m K).", "By the fitted force constants, the lowest optical mode at Γ is 119 cm⁻¹, moving the atoms mostly perpendicular to c, with 100% of its kinetic energy on O; and the lowest mode of the waves that double the cell, at the zone-boundary point q = (0, 0, 1), is 60 cm⁻¹, moving the atoms mostly perpendicular to c, with 75% of its kinetic energy on Ho and 16% on O. A mode can be low because its atoms are heavy, so these shares needn't show which atom is held most loosely.", "A separate calculation of its harmonic spectrum, by frozen waves, found no imaginary mode at its own wavevectors.", "The remaining notes are on the crystal's structure and ground state.", "Learned potentials relaxed some other structures of this formula and put them higher, and DFT didn't calculate them, so one may still be lower."]}, "run_times": {"this_property": ["Drawing of randomly displaced supercells: 2 s on 4 vCPUs (AMD EPYC).", "Our DFT code, r²SCAN single point, 42 runs: from 14 s (36 atoms, 2×2×2 k-mesh) to 26 s (48 atoms, 9 k-points) on 4 vCPUs, summing to 14 min.", "Our DFT code, r²SCAN single point, 38 runs: from 9 s (60 atoms, 2×2×2 k-mesh) to 14 s (60 atoms, 9 k-points) on 16 vCPUs (AMD EPYC), summing to 7.1 min.", "Our DFT code, r²SCAN DFPT permittivity and Born charges with their ground state (12 atoms, 4×4×4 k-mesh): 92 s on 4 vCPUs (Intel Xeon).", "phono3py and FourPhonon, phonon Boltzmann transport with three-phonon scattering and randomly sampled four-phonon processes, after a fit of force constants to given forces (12 atoms, 686 three-phonon q-points): 3.2 min on 16 vCPUs (AMD EPYC).", "Together these used 3.8 vCPU-hours."]}}